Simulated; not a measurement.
{"formula": "MnRuPt6", "space_group": "C2/m", "property": "orbital make-up of the electronic states", "method": {"name": "r²SCAN, with Löwdin's projections of the states", "program": "our DFT code", "known_error": "In our tests on 61 crystals, our DFT code and VASP agreed within 0.05 eV on a centre and 1 point on a share nine times in ten, but another choice of orbitals often changes a share by 10 to 60% of itself, and typically moves a centre by 0.1 eV, or by 0.3 for an early metal's d and 0.7 for a metal's p."}, "notes": ["Our DFT code projects the states on free atoms' orbitals, made orthogonal by Löwdin's method, and our own script averages over energy, so counts and shares are approximate.", "A shell's centre is the mean energy of the middle 80% of its filled states, over all its element's atoms, and its marks are the means around their 10% and 90% points. Its count includes its share of the bonds, so a formally empty shell has one too.", "Energies are from the Fermi level, and states are counted down to −12 eV. A shell may have gaps between its marks, so its centre is a mean and needn't be a level. Weight in a distant band can pull a mark far out, and the centre too.", "Densities of states are of both spins, and are converged to about 5%, except beside narrow peaks and in dips. Those at the Fermi level are averaged over about 0.1 eV, so beside a steep edge they take in its tail.", "The rest of the states lies in shells that aren't named, such as most elements' outer s, or in no orbital, as between the atoms. Most metals' empty p shells aren't projected on, so their neighbours' counts and shares take in part of that weight.", "These states are calculated without spin–orbit coupling, which would split Pt 5d.", "The remaining notes are on the crystal's structure and ground state.", "The magnetic orders were compared without spin–orbit coupling, which is strong on Ru, and can change which is lowest.", "r²SCAN can give a metal moments that are too large, or that the real one lacks, and can choose the wrong order."], "values": {"filled_shells": {"Mn 3d": {"electrons_per_atom": 5.5, "centre_eV": -2.94, "lower_mark_eV": -5.3, "upper_mark_eV": -1.0}, "Ru 4d": {"electrons_per_atom": 7.1, "centre_eV": -3.02, "lower_mark_eV": -6.1, "upper_mark_eV": -0.6}, "Pt 5d": {"electrons_per_atom": 9.0, "centre_eV": -3.54, "lower_mark_eV": -6.1, "upper_mark_eV": -0.8}}, "states_at_the_fermi_level_per_eV_per_atom": 1.0, "mean_states_per_eV_per_atom_in_ranges_from_the_fermi_level": {"−1.5 to 0 eV": 1.1, "−0.3 to 0 eV": 1.08, "0 to 0.3 eV": 0.84, "0 to 1.5 eV": 0.62}, "shares_at_the_fermi_level_percent": {"Pt 5d": 72, "Ru 4d": 15, "Mn 3d": 4, "the rest": 8}, "states_at_the_fermi_level_per_eV_per_atom_of_its_element": {"Mn 3d": 0.33, "Ru 4d": 1.2, "Pt 5d": 0.97}}, "structure": {"cell": {"a": 8.768, "b": 3.915, "c": 7.82, "beta": 116.58}, "sites": [["Mn", "2a", 0, 0, 0], ["Ru", "2c", 0, 0, 0.5], ["Pt", "4i", 0.2509, 0, 0.3751], ["Pt", "4i", 0.2486, 0, 0.8748], ["Pt", "4i", 0.5001, 0, 0.2487]], "relaxed_in": "r²SCAN", "starting_structure": "a calculated one from the Alexandria database"}, "ground_state": {"method": "r²SCAN", "program": "our DFT code", "energy_above_hull_meV_per_atom": 63, "magnetic_order": "antiferromagnetic"}, "notes_on_the_results": {"notes": ["Within 1.5 eV of the Fermi level the density of states, per eV and atom and averaged over about 0.1 eV, is highest (1.19) at −0.45 eV. Within 1.5 eV of the Fermi level it is lowest (0.37) at +1.35 eV."]}, "run_times": {"this_property": ["Our DFT code, r²SCAN single point with density of states (32 atoms, 135 k-points, 765-point k-mesh for the density of states, spin-polarised): 6.6 min on 16 vCPUs (AMD EPYC)."]}}